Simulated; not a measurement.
{"series": "recombinative desorption, as the crystal changes (reaction: Cl* + H* → HCl(g); face: (001)-2×1; cover of the other sites: H; site: neighbouring atoms of two dimers in one row; a guest atom: with one As atom as the first atom's partner in its dimer)", "what_changes": "the crystal", "about": "These values are gathered from the members' own records, and the series may have further members that aren't given here. A pair of members is compared in the methods that have both. The methods disagree on it if two put it in opposite orders, each by more than any stated margin, and it's otherwise too close to tell if one is within that margin. Signs are counted likewise. A percentage is null where the mean size is within the margin. Agreement between methods doesn't show that they're right.", "quantities": [{"quantity": "the reaction energy, in eV", "methods_and_checks": ["Plane-wave PAW DFT on slabs in the DFT code, with no zero-point terms. A learned potential proposed the structures, r²SCAN+rVV10 converged them, and any other method is a single point on those. This sort of step missed our check against measurements. Against 6 measured barriers to the desorption of H₂ from Si, Ge and diamond, and of HCl and HBr from Ge, with zero-point terms added and the lowest of our mechanisms for each, r²SCAN+rVV10 was off by 0.33 eV on average (15% of their mean size), and too high in 4. On the same structures the error was 0.34 eV (15%) in HSE06-D3(BJ), 0.43 eV (19%) in rev-vdW-DF2, 0.49 eV (21%) in RPBE. Of 8 differences over 0.3 eV between those cases, r²SCAN+rVV10 had the right sign in 8, and was off by 0.63 eV (39%) on average. Most of the references rest on desorption peaks with an assumed prefactor, and are uncertain by about 15%. The largest misses, on diamond, are each for one mechanism. RPBE has no dispersion term, so can put a state that dispersion binds, as it does a large adsorbed molecule, far too high. The methods' agreement is therefore also counted without it."], "members": [{"member": "Ge, at neighbouring atoms of two dimers in one row (Ge–Cl and Ge–H)", "r²SCAN+rVV10": 2.3, "HSE06-D3(BJ)": 2.28, "rev-vdW-DF2": 1.85, "RPBE": 1.57}, {"member": "Si, at neighbouring atoms of two dimers in one row (Si–Cl and Si–H)", "r²SCAN+rVV10": 3.21, "HSE06-D3(BJ)": 3.2, "rev-vdW-DF2": 3.14, "RPBE": 2.78}], "agreement": {"margin": 0.03, "all methods but RPBE": {"on_each_member's_sign": {"agree": 2, "disagree": 0}, "on_each_pair's_order": {"agree": 1, "disagree": 0}}, "all methods": {"on_each_member's_sign": {"agree": 2, "disagree": 0}, "on_each_pair's_order": {"agree": 1, "disagree": 0}}, "HSE06-D3(BJ) against r²SCAN+rVV10": {"on_each_member's_sign": {"agree": 2, "disagree": 0}, "on_each_pair's_order": {"agree": 1, "disagree": 0}, "mean_difference": -0.015, "mean_absolute_difference_as_percent_of_the_mean_size": 0.5, "mean_absolute_difference_in_changes_between_members_as_percent_of_their_mean_size": 1.1}, "rev-vdW-DF2 against r²SCAN+rVV10": {"on_each_member's_sign": {"agree": 2, "disagree": 0}, "on_each_pair's_order": {"agree": 1, "disagree": 0}, "mean_difference": -0.26, "mean_absolute_difference_as_percent_of_the_mean_size": 9.4, "mean_absolute_difference_in_changes_between_members_as_percent_of_their_mean_size": 41.8}, "RPBE against r²SCAN+rVV10": {"on_each_member's_sign": {"agree": 2, "disagree": 0}, "on_each_pair's_order": {"agree": 1, "disagree": 0}, "mean_difference": -0.58, "mean_absolute_difference_as_percent_of_the_mean_size": 21.1, "mean_absolute_difference_in_changes_between_members_as_percent_of_their_mean_size": 33.0}}}]}